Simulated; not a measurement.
{"formula": "Mg6AuGa2", "space_group": "Immm", "property": "Mössbauer parameters", "of": {"nucleus": "197Au"}, "method": {"name": "r²SCAN", "program": "dft", "known_error": "Those of linear gold(I) were 11 to 38% too small, and those of square-planar gold(III) up to 1.9 mm/s off, most of all where the measured one is near zero."}, "notes": ["Spin–orbit coupling is left out, which can move the gradients at and beside Au. In our tests it moved some heavy elements' by next to nothing, and Bi's in Bi₂Se₃ by over half.", "The line was fitted to shifts from −1.47 to +2.45 mm/s, so one outside that range may be further off."], "caution": "The crystal's structure or ground state is in some doubt; see the notes after the results.", "values": {"sites": {"Au": {"isomer_shift_mm_per_s": null, "quadrupole_splitting_mm_per_s": 0.59, "Vzz_1e21_V_per_m2": 5.45, "asymmetry": 0.3, "Vzz_axis": "along c"}}}, "structure": {"cell": {"a": 4.577, "b": 6.429, "c": 13.561}, "sites": [["Mg", "4g", 0, 0.2456, 0], ["Mg", "8l", 0, 0.2489, 0.3341], ["Au", "2b", 0, 0.5, 0.5], ["Ga", "4j", 0.5, 0, 0.3336]], "relaxed_in": "r²SCAN", "starting_structure": "a calculated one from the Alexandria database"}, "ground_state": {"method": "r²SCAN", "program": "dft", "energy_above_hull_meV_per_atom": 69, "magnetic_order": "none"}, "notes_on_the_results": {"notes": ["The parameters are for atoms at rest. Velocities are for the γ ray of 77.3 keV. The splitting has the sign of eQVzz, for the ground level's tabulated quadrupole moment Q of +547 mb (Stone, IAEA, INDC(NDS)-0833, 2021).", "At Au the isomer shift comes out as +6.30 mm/s.", "At Au, a coarser mesh of k-points changes the quadrupole splitting by 0.04 mm/s.", "By Löwdin's projections in the DFT code, Au's d orbitals hold 9.85 electrons, and dxy + dx²−y² − (dxz + dyz)/2 − dz² is 0.00, with z along the axis of Vzz. These counts move charge from anions to cations, so they compare only between sites with like neighbours, and to about 0.03 electron. A positive imbalance makes Vzz more positive, but uneven p orbitals, which aren't counted, often outweigh it.", "The isomer shift is against a source in Pt, from the density at the nucleus by a straight line that is fitted to the measured shifts of 12 sites. It misses those by nearly a fifth of their range, so the shift isn't given as a value.", "The remaining notes are on the crystal's structure and ground state.", "Another structure of this formula, one from Alexandria in space group P-62m, lies 62 meV per atom below the crystal."]}, "run_times": {"this_property": ["r²SCAN single point with electric field gradients (9 atoms, 1,944 k-points): 2.6 min on 4 vCPUs (Intel Xeon).", "r²SCAN single point with electric field gradients on a coarser k-mesh as a check (9 atoms, 960 k-points): 95 s on 4 vCPUs (Intel Xeon).", "r²SCAN single point (9 atoms, 480 k-points): 75 s on 4 vCPUs (Intel Xeon).", "Together these used 22 vCPU-minutes."]}}